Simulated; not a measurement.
{"formula": "Na2Ce2Br7", "space_group": "Imm2", "property": "electric field gradients and quadrupole couplings", "method": {"name": "r²SCAN+U (U = 1 eV on Ce)", "program": "dft", "known_error": "In our tests on 74 crystals, none a known magnet or with a U, 83 quadrupole couplings lay typically 10% from the measured ones, but small ones can be far off, and in four salts with nearly degenerate d orbitals Fe's Mössbauer splittings were mostly 1.6 to 3 times too large."}, "notes": ["The gradients are for atoms at rest. Vzz is the tensor's principal value of largest size. A coupling is the size of eQVzz/h, for the isotope's tabulated quadrupole moment Q (Stone, IAEA, INDC(NDS)-0833, 2021). A site's number counts its element's sites in the structure's order.", "Spin–orbit coupling is left out, which can move the gradients at and beside Ce. In our tests it moved some heavy elements' by next to nothing, and Bi's in Bi₂Se₃ by over half.", "The gradients are those of the magnetic state, whose order, uneven filling of the orbitals or slight distortion can give a site a gradient or an asymmetry that the structure's symmetry forbids. Where it makes a site's atoms differ, the largest is given. An NQR line leaves out the hyperfine field of that order, which would split it.", "The remaining notes are on the crystal's structure and ground state.", "In our tests on UO₂, CeO₂ and CeF₃, the gap in r²SCAN+U was about 1 to 3 eV too narrow (against the measured gaps in Chen and Kaltsoyannis, J. Phys. Chem. C 126, 11426, 2022; Lukens et al., Chemical Science, 2023; and Itoh et al., Journal of Luminescence, 2009).", "r²SCAN+U can choose the wrong magnetic order, or give one to a crystal that really has none."], "caution": "Some of these results are doubtful; see the notes after them.", "structure": {"cell": {"a": 4.333, "b": 15.957, "c": 9.371}, "sites": [["Na", "4d", 0, 0.2345, 0], ["Ce", "2a", 0, 0, 0.2634], ["Ce", "2b", 0, 0.5, 0.1969], ["Br", "2a", 0, 0, 0.927], ["Br", "4d", 0, 0.1077, 0.529], ["Br", "4d", 0, 0.3169, 0.3052], ["Br", "4d", 0, 0.3747, 0.6994]], "relaxed_in": "r²SCAN+U (U = 1 eV on Ce)", "starting_structure": "a calculated one from the Alexandria database"}, "values": {"sites": {"Na": {"Vzz_1e21_V_per_m2": 0.8, "asymmetry": 0.45, "isotope": "23Na", "quadrupole_coupling_size_MHz": 2.01, "highest_NQR_line_MHz": 1.04}, "Ce1": {"Vzz_1e21_V_per_m2": null}, "Ce2": {"Vzz_1e21_V_per_m2": null}, "Br1": {"Vzz_1e21_V_per_m2": -13.8, "asymmetry": 0.89, "Vzz_axis": "along b", "isotope": "79Br", "quadrupole_coupling_size_MHz": 103, "highest_NQR_line_MHz": 58.1}, "Br2": {"Vzz_1e21_V_per_m2": -3.86, "asymmetry": 0.42, "Vzz_axis": "at 23° to its shortest bond (to Ce)", "isotope": "79Br", "quadrupole_coupling_size_MHz": 28.8, "highest_NQR_line_MHz": 14.8}, "Br3": {"Vzz_1e21_V_per_m2": 8.48, "asymmetry": 0.3, "Vzz_axis": "towards a neighbouring Ce", "isotope": "79Br", "quadrupole_coupling_size_MHz": 63.3, "highest_NQR_line_MHz": 32.1}, "Br4": {"Vzz_1e21_V_per_m2": -10.9, "asymmetry": 0.18, "Vzz_axis": "at 85° to its shortest bond (to Ce)", "isotope": "79Br", "quadrupole_coupling_size_MHz": 81.2, "highest_NQR_line_MHz": 40.8}}}, "ground_state": {"method": "r²SCAN+U", "program": "dft", "energy_above_hull_meV_per_atom": 43, "magnetic_order": "ferromagnetic", "kind_of_order_is_decided_in_this_method": false}, "notes_on_the_results": {"notes": ["In 10²¹ V/m², Vzz comes out as +5.43 (asymmetry 0.97) at Ce1 and −4.63 (asymmetry 0.44) at Ce2. That isn't given as a value, since the f shell may be partly filled, and this calculation can't be relied on for which of its orbitals are filled.", "By Löwdin's projections, Br1's p orbital along the axis of Vzz holds 1.90 electrons, and the two across it 1.76 each on average; Br3's p orbital along the axis of Vzz holds 1.81 electrons, and the two across it 1.91 each on average; Br4's p orbital along the axis of Vzz holds 1.89 electrons, and the two across it 1.79 each on average. These counts move charge from anions to cations, so they compare only between sites with like neighbours, and to about 0.03 electron. In our tests an imbalance of under 0.2 electron followed the gradient poorly.", "Where the asymmetry is near 1, Vzz's sign and axis say little.", "The remaining notes are on the crystal's structure and ground state.", "The magnetic order is undecided, since the lowest states are too close to rank with confidence.", "The magnetic order is in doubt, since the runs that ranked the orders may have filled the orbitals differently.", "An order of the f orbitals shifts atoms by up to 0.03 Å, which is averaged out in the structure that is given.", "The electrons with a U may settle in several states, and this is the lowest that a search found in this cell."]}, "run_times": {"this_property": ["r²SCAN+U single point with electric field gradients (11 atoms, 135 k-points, spin-polarised): 2.8 min on 16 vCPUs (Intel Xeon).", "r²SCAN+U single point (11 atoms, 135 k-points, spin-polarised): 3.7 min on 16 vCPUs (Intel Xeon).", "Together these used 1.7 vCPU-hours."]}}